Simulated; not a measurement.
{"formula": "La3Ag3Al", "space_group": "C2/m", "property": "relaxed structure and formation energy", "method": {"name": "r²SCAN", "program": "dft", "known_error": "On alloys and other crystals with few anions or none in our tests, it missed measured formation enthalpies by 0.05 eV per atom and volumes by 1.5% on average. Its competing phases and elements may have used any of our builds. Put on one zero, their energies agreed within 0.13 meV per atom in nine of ten, but about one magnetic run in fifty ended in another state."}, "notes": ["A learned potential took the relaxation's first steps, and DFT finished it. No distortion of lower symmetry was looked for, except any that an order of spins or orbitals brings, so the crystal may be unstable against one.", "The hull is built from a list of measured and predicted phases of these elements, in the same method. Most of those were relaxed by a learned potential and then loosely by DFT, which in a few left the potential's cell as it was.", "In our tests the cohesive energies of 22 transition metals missed by 0.4 eV per atom on average, and a compound carries its elements' errors in proportion.", "The states at the Fermi level are averaged over about 0.1 eV.", "A label such as La1 counts that element's sites, in the structure's order.", "The formation energy is relative to double hcp La, fcc Ag and fcc Al.", "Our list of phases has no other structure of this formula, so none was compared."], "caution": "Some of these results are doubtful; see the notes after them.", "structure": {"cell": {"a": 11.247, "b": 4.526, "c": 15.739, "beta": 109.05}, "sites": [["La", "4i", 0.0357, 0, 0.3888], ["La", "4i", 0.1009, 0, 0.9187], ["La", "4i", 0.2565, 0, 0.2363], ["Ag", "4i", 0.3623, 0, 0.4588], ["Ag", "4i", 0.3893, 0, 0.9222], ["Ag", "4i", 0.4511, 0, 0.7601], ["Al", "4i", 0.2521, 0, 0.5996]], "relaxed_in": "r²SCAN", "before_relaxation": {"source": "a calculated one from the Alexandria database", "space_group": "C2/m", "cell": {"a": 11.197, "b": 4.53, "c": 15.847, "beta": 108.85}, "sites": [["La", "4i", 0.0329, 0, 0.3889], ["La", "4i", 0.1002, 0, 0.9182], ["La", "4i", 0.2546, 0, 0.2368], ["Ag", "4i", 0.3599, 0, 0.4599], ["Ag", "4i", 0.3871, 0, 0.9223], ["Ag", "4i", 0.4555, 0, 0.7616], ["Al", "4i", 0.2551, 0, 0.6034]]}}, "values": {"formation_energy_eV_per_atom": -0.293, "energy_above_hull_meV_per_atom": 49, "cohesive_energy_eV_per_atom": 3.72, "band_gap_eV": 0.0, "states_at_fermi_level_per_eV_per_atom": 0.96, "unenhanced_sommerfeld_coefficient_mJ_per_K2_per_mol_of_atoms": 2.26, "density_g_per_cm3": 6.73, "volume_Å3_per_atom": 27.05, "magnetic_order": "ferromagnetic", "kind_of_order_is_decided_in_this_method": false, "net_moment_μB_per_formula_unit": 0.74, "dimensions_of_bonding": 3, "is_polar": false, "nearest_neighbours_Å": {"Ag–Al": 2.62, "Ag–Ag": 2.86, "La–Ag": 3.22}, "neighbours": {"La1": "7 Ag at 3.22 to 3.47 Å, 4 Al (2 at 3.25, 1 at 3.30 and 1 at 3.41 Å) and 4 La (1 at 3.84 and 3 at 3.98 Å)", "La2": "7 Ag at 3.23 to 3.38 Å and 4 La (1 at 3.93, 1 at 3.96 and 2 at 4.03 Å)", "La3": "6 Ag at 3.26 to 3.37 Å, 2 Al at 3.46 Å and 6 La (1 at 3.96, 3 at 3.98 and 2 at 4.03 Å)", "Ag1": "3 Al (2 at 2.62 and 1 at 2.87 Å), 1 Ag at 2.94 Å and 6 La at 3.22 to 3.47 Å", "Ag2": "2 Ag at 2.86 and 2.87 Å (111° apart) and 7 La at 3.23 to 3.37 Å", "Ag3": "1 Al at 2.77 Å, 1 Ag at 2.86 Å (Al–Ag–Ag 117°) and 7 La at 3.26 to 3.38 Å", "Al": "4 Ag (2 at 2.62, 1 at 2.77 and 1 at 2.87 Å) and 6 La at 3.25 to 3.46 Å"}, "shortest_distances_of_other_pairs_Å": {"Al–Al": 3.85}, "lowest_mixture_of_other_formulas": [{"formula": "LaAg", "space_group": "Pnma", "share_of_atoms": 0.571, "formation_energy_eV_per_atom": -0.268, "structure_is_by_analogy": true}, {"formula": "LaAgAl", "space_group": "Imm2", "share_of_atoms": 0.429, "formation_energy_eV_per_atom": -0.439, "structure_is_by_analogy": true}], "energy_above_that_mixture_meV_per_atom": 49}, "notes_on_the_results": {"notes": ["The magnetic order is undecided, since a rougher run with opposed spins, which are slight within the atomic spheres, ended near or below parallel spins and wasn't followed up. DFT often gives a metal weak moments that the real one lacks, so this one's may not be real."]}, "run_times": {"relaxation_and_ground_state": ["The learned potential PET-MAD, first guess at the structure, which DFT may not use (14 atoms): 15 s on 4 vCPUs (AMD EPYC).", "r²SCAN single point (14 atoms, 30 k-points, spin-polarised): 65 s on 4 vCPUs (Intel Xeon).", "r²SCAN single point, 11 runs: from 6 s (14 atoms, 120 k-points, light settings) to 3.6 min (28 atoms, 60 k-points, spin-polarised, light settings) on 16 vCPUs, summing to 15 min.", "r²SCAN relaxation, 2 runs (14 atoms, 120 k-points): 43 s (6 steps) and 86 s (spin-polarised, 5 steps) on 16 vCPUs (Intel Xeon).", "r²SCAN single point with band energies (14 atoms, 288 k-points, bands at 215 k-points, spin-polarised): 3.6 min on 16 vCPUs (Intel Xeon).", "Together these used 5.7 vCPU-hours."]}}